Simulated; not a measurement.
{"series": "Core levels after adsorption of SiH4 on monoclinic HfO₂(001)", "what_changes": "how the surface is ended", "about": "These values are gathered from the members' own records, and the series may have further members that aren't given here. A pair of members is compared in the methods that have both. The methods disagree on it if two put it in opposite orders, each by more than any stated margin, and it's otherwise too close to tell if one is within that margin. Signs are counted likewise. A percentage is null where the mean size is within the margin. Agreement between methods doesn't show that they're right.", "quantities": [{"quantity": "Si 2p3/2 binding energy from the clean face's vacuum level, in eV", "methods_and_checks": ["Plane-wave PAW DFT in VASP 6.6.1, as the difference of total energies with and without a core hole, corrected on a surface for the hole's periodic images. Each functional takes the same structure, which r²SCAN+rVV10 in our DFT code relaxed, mostly from a learned potential's proposal. Each element's binding energies are tied to one measured line, so the functionals' agreement on their size shows little, and it's their changes between members that test them. The runs have a frozen core, and on our test molecules r²SCAN's 2p shifts of Al, Si, P and S were on average 6 to 7% larger than all-electron PySCF's, by up to 0.6 eV, and some metals' were off by as large a share or more. A small shift whose initial- and final-state parts nearly cancel can be off by a larger one. A member with unlike atoms of an element gives the sort that its note names. Unless the quantity names an element, that atom can be of another element from one member to the next, as the one that binds comes first. Outside metals each face has its own zero, its vacuum level, so a change of binding energy between faces includes that of their potentials, and spectra wouldn't show it as it stands. Members can differ in their site and coverage, and their own records have the known errors."], "members": [{"member": "bare monoclinic HfO₂(001)", "note": "2p3/2 of Si in SiH4, bonded to 4 H, and to O and Hf of the surface; its sort is unchecked against measurements", "r²SCAN": 107.28, "HSE06": 107.39, "PBEsol": 107.14}, {"member": "fluorinated monoclinic HfO₂(001), with 7.6 bridging F per nm²", "note": "2p3/2 of Si in SiH4, bonded to 4 H; its sort is unchecked against measurements", "r²SCAN": 106.83, "HSE06": 106.88, "PBEsol": 106.73}], "agreement": {"margin": 0.1, "all methods": {"on_each_member's_sign": {"agree": 2, "disagree": 0}, "on_each_pair's_order": {"agree": 1, "disagree": 0}}, "HSE06 against r²SCAN": {"on_each_member's_sign": {"agree": 2, "disagree": 0}, "on_each_pair's_order": {"agree": 1, "disagree": 0}, "mean_difference": 0.08, "mean_absolute_difference_as_percent_of_the_mean_size": 0.1, "mean_absolute_difference_in_changes_between_members_as_percent_of_their_mean_size": 13.3}, "PBEsol against r²SCAN": {"on_each_member's_sign": {"agree": 2, "disagree": 0}, "on_each_pair's_order": {"agree": 1, "disagree": 0}, "mean_difference": -0.12, "mean_absolute_difference_as_percent_of_the_mean_size": 0.1, "mean_absolute_difference_in_changes_between_members_as_percent_of_their_mean_size": 8.9}}}, {"quantity": "shift from free SiH4's Si bonded to 4 H, in eV", "methods_and_checks": ["Plane-wave PAW DFT in VASP 6.6.1, as the difference of total energies with and without a core hole, corrected on a surface for the hole's periodic images. Each functional takes the same structure, which r²SCAN+rVV10 in our DFT code relaxed, mostly from a learned potential's proposal. Each element's binding energies are tied to one measured line, so the functionals' agreement on their size shows little, and it's their changes between members that test them. The runs have a frozen core, and on our test molecules r²SCAN's 2p shifts of Al, Si, P and S were on average 6 to 7% larger than all-electron PySCF's, by up to 0.6 eV, and some metals' were off by as large a share or more. A small shift whose initial- and final-state parts nearly cancel can be off by a larger one. A member with unlike atoms of an element gives the sort that its note names. Unless the quantity names an element, that atom can be of another element from one member to the next, as the one that binds comes first. Outside metals each face has its own zero, its vacuum level, so a change of binding energy between faces includes that of their potentials, and spectra wouldn't show it as it stands. Members can differ in their site and coverage, and their own records have the known errors."], "members": [{"member": "bare monoclinic HfO₂(001)", "note": "2p3/2 of Si in SiH4, bonded to 4 H, and to O and Hf of the surface; counted from free SiH4's Si bonded to 4 H; its sort is unchecked against measurements", "r²SCAN": 0.18, "HSE06": 0.29, "PBEsol": 0.04}, {"member": "fluorinated monoclinic HfO₂(001), with 7.6 bridging F per nm²", "note": "2p3/2 of Si in SiH4, bonded to 4 H; counted from free SiH4's Si bonded to 4 H; its sort is unchecked against measurements", "r²SCAN": -0.27, "HSE06": -0.22, "PBEsol": -0.37}], "agreement": {"margin": 0.1, "all methods": {"on_each_member's_sign": {"agree": 1, "disagree": 0, "too_close_to_tell": 1}, "on_each_pair's_order": {"agree": 1, "disagree": 0}}, "HSE06 against r²SCAN": {"on_each_member's_sign": {"agree": 2, "disagree": 0}, "on_each_pair's_order": {"agree": 1, "disagree": 0}, "mean_difference": 0.08, "mean_absolute_difference_as_percent_of_the_mean_size": 35.6, "mean_absolute_difference_in_changes_between_members_as_percent_of_their_mean_size": 13.3}, "PBEsol against r²SCAN": {"on_each_member's_sign": {"agree": 1, "disagree": 0, "too_close_to_tell": 1}, "on_each_pair's_order": {"agree": 1, "disagree": 0}, "mean_difference": -0.12, "mean_absolute_difference_as_percent_of_the_mean_size": 53.3, "mean_absolute_difference_in_changes_between_members_as_percent_of_their_mean_size": 8.9}}}, {"quantity": "shift from the substrate's own line, of a surface atom that the species has changed, in eV", "methods_and_checks": ["Plane-wave PAW DFT in VASP 6.6.1, as the difference of total energies with and without a core hole, corrected on a surface for the hole's periodic images. Each functional takes the same structure, which r²SCAN+rVV10 in our DFT code relaxed, mostly from a learned potential's proposal. Each element's binding energies are tied to one measured line, so the functionals' agreement on their size shows little, and it's their changes between members that test them. The runs have a frozen core, and on our test molecules r²SCAN's 2p shifts of Al, Si, P and S were on average 6 to 7% larger than all-electron PySCF's, by up to 0.6 eV, and some metals' were off by as large a share or more. A small shift whose initial- and final-state parts nearly cancel can be off by a larger one. A member with unlike atoms of an element gives the sort that its note names. Unless the quantity names an element, that atom can be of another element from one member to the next, as the one that binds comes first. Outside metals each face has its own zero, its vacuum level, so a change of binding energy between faces includes that of their potentials, and spectra wouldn't show it as it stands. Members can differ in their site and coverage, and their own records have the known errors."], "members": [{"member": "bare monoclinic HfO₂(001)", "note": "4f7/2 of surface Hf bonded to 4 O and 2 H, and to Si of the species; its sort is unchecked against measurements", "r²SCAN": -0.09, "HSE06": -0.1, "PBEsol": -0.08}, {"member": "fluorinated monoclinic HfO₂(001), with 7.6 bridging F per nm²", "note": "4f7/2 of surface Hf bonded to 4 O, 2 F and H; its sort is unchecked against measurements", "r²SCAN": 0.14, "HSE06": 0.14, "PBEsol": 0.13}], "agreement": {"margin": 0.1, "all methods": {"on_each_member's_sign": {"agree": 1, "disagree": 0, "too_close_to_tell": 1}, "on_each_pair's_order": {"agree": 1, "disagree": 0}}, "HSE06 against r²SCAN": {"on_each_member's_sign": {"agree": 1, "disagree": 0, "too_close_to_tell": 1}, "on_each_pair's_order": {"agree": 1, "disagree": 0}, "mean_difference": -0.005, "mean_absolute_difference_as_percent_of_the_mean_size": 4.3, "mean_absolute_difference_in_changes_between_members_as_percent_of_their_mean_size": 4.3}, "PBEsol against r²SCAN": {"on_each_member's_sign": {"agree": 1, "disagree": 0, "too_close_to_tell": 1}, "on_each_pair's_order": {"agree": 1, "disagree": 0}, "mean_difference": 0.0, "mean_absolute_difference_as_percent_of_the_mean_size": 8.7, "mean_absolute_difference_in_changes_between_members_as_percent_of_their_mean_size": 8.7}}}]}